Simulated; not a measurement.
{"material": "amorphous SiO₂/largely crystalline HfO₂ with an oxide layer of Cs", "family": "dipole layers between amorphous silica and largely crystalline hafnia", "design": {"dopant": "Cs", "codopant": null, "share": 50}, "added_cations_1e14_per_cm2": {"Cs": 7.26}, "method": "Learned potentials made this structure. NEP89 quenched the two films, and PET-MAD relaxed them, and then, with every mass set to 25 u, melted the middle of the stack at 5000 K, held it at 3200 K for 4.5 ps, cooled it to 1400 K in 9 ps and then to 100 K, and relaxed it. r²SCAN at 500 eV (PAW, Γ point, dipole correction) then relaxed it for up to 12 steps, towards 0.12 eV/Å. Atoms tagged 0 stayed where the potentials put them, and those tagged 2 moved as one body. The undoped stacks' and crystalline oxides' values were calculated beforehand in the DFT code, with the same PAW files. A threshold shift is the vacuum step of a blank, which is the same stack with a layer of HfO₂, less this stack's.", "check_against_measurements": "This method missed its check: for six elements, differences between mean shifts were 0.32 V off, where 0.25 was allowed and predicting no change gives 0.44. That supports a large change's direction, and not its size. The other quantities are unchecked. No measured shift was compared for Cs.", "limits": "There is no silicon channel, gate metal or fixed charge, and the layer was put at the interface by hand. The potentials have no explicit long-range electrostatics. PET-MAD's energies favour large dipoles more than r²SCAN's do, so it probably exaggerates differences between layers. The slab's free faces can set its gap. The melt's height is fixed by an assumed volume for each oxide, which the added thickness mostly repeats.", "note": "This is one small glass. Its step scatters from glass to glass by 0.6 to 1.2 V, depending on the layer, so only the mean of many is a prediction. A state's shares are as the DFT code divides it among the atoms, and another division would give other shares.", "zero_of_the_shifts": "The blank only adds HfO₂ to HfO₂, which should shift nothing, yet its vacuum step lies 0.26 ± 0.05 V from that of the stack with no layer, for an unknown cause. So the zero of these shifts is unsure by about that much, and those from the blank were mostly more negative than the measured ones.", "threshold_shift_of_all_cells_V": {"mean": -2.41, "standard_error": 0.131, "cells": 118, "mean_from_the_stack_with_no_layer": -2.133}, "r2SCAN": {"vacuum_step_hafnia_less_silica_eV": 1.116, "slab_gap_eV": 2.514, "highest_filled_state_shares": {"O": 0.93, "Si": 0.0, "Hf": 0.05, "Cs": 0.02}, "lowest_empty_state_shares": {"O": 0.57, "Si": 0.17, "Hf": 0.01, "Cs": 0.24}, "threshold_shift_V": -2.114, "largest_force_left_eV_per_angstrom": 0.195, "dopants": {"Cs": {"effective_coordination_number": 3.74, "oxygen_bond_angstrom": 2.921, "share_of_its_oxygens_on_Si": 0.57, "share_of_its_oxygens_on_Hf": 0.43}}, "Si_O_Si_bridges": 46, "oxygens_on_one_Si": 4, "O_O_bonds": 0}, "structure_from_the_learned_potentials": {"cell_angstrom": [10.5, 10.5, 31.0], "elements": "O O Si Si Si Si O Si O O O Si O O O O O O O O Si Si Si Si O O O O O O O Si O O O O O O Si O Si O O O Si Si Si Si O O Si Si Si O O O Si O O O O O O Si Si Si O O O O O O Hf O O O Hf O Hf O O Hf Hf O Hf O O O O Hf O Hf Hf O O O O O O O O O O O O O O O O Hf O O Hf Hf O Hf O O O O Hf Hf Hf O Hf Hf Hf Hf O O O O O O Hf O O O O Hf Hf O O Hf O O Cs Cs Cs O O Cs Cs Cs Cs Cs", "tags": "010000111110011101010010010000100010011011011011111011111011000100110000112111222221222122211122112221212111111212222112121212211211222112112121111111111111", "positions_angstrom": [[1.488, 1.186, 7.2], [3.598, 1.412, 10.232], [5.208, 3.607, 6.544], [2.001, 6.512, 8.765], [0.108, 1.765, 7.894], [2.524, 10.424, 6.974], [0.165, 6.054, 11.835], [10.061, 9.617, 12.195], [3.871, 3.056, 12.325], [2.917, 0.608, 12.722], [3.259, 3.958, 14.846], [10.142, 4.735, 8.194], [2.964, 9.984, 8.493], [9.115, 7.137, 10.068], [4.831, 9.679, 10.515], [9.099, 9.572, 13.512], [0.076, 7.246, 5.4], [8.278, 5.038, 11.726], [6.92, 10.474, 6.413], [6.551, 9.193, 12.594], [5.449, 0.636, 6.746], [6.545, 5.991, 6.686], [4.248, 5.935, 11.872], [3.738, 6.014, 6.409], [5.057, 3.62, 8.161], [6.756, 3.741, 10.092], [7.717, 6.801, 5.93], [5.443, 2.107, 6.067], [2.614, 6.814, 5.576], [1.752, 9.341, 6.042], [2.039, 7.275, 10.173], [5.653, 4.68, 9.224], [9.348, 0.839, 7.385], [1.266, 7.563, 7.769], [9.053, 9.5, 10.921], [9.539, 5.99, 7.374], [3.376, 6.123, 7.994], [4.765, 7.472, 11.894], [8.289, 3.892, 10.583], [9.103, 8.836, 6.515], [5.718, 8.605, 11.308], [0.175, 1.543, 9.479], [10.342, 3.314, 7.414], [8.438, 7.297, 12.707], [4.406, 3.68, 13.796], [9.23, 7.217, 6.33], [2.974, 1.822, 11.74], [7.777, 8.554, 13.573], [4.644, 5.306, 10.388], [9.143, 2.658, 11.256], [0.104, 1.878, 11.04], [4.172, 0.146, 9.372], [1.429, 7.066, 11.651], [5.728, 2.974, 14.331], [9.131, 4.415, 9.366], [0.802, 8.505, 12.194], [9.102, 6.418, 11.544], [7.96, 9.428, 8.61], [1.48, 2.613, 11.45], [0.074, 0.626, 12.058], [6.523, 4.466, 6.118], [3.907, 4.44, 5.981], [3.986, 0.092, 6.227], [8.261, 8.534, 9.898], [1.427, 7.761, 6.152], [8.323, 10.082, 7.183], [4.926, 5.182, 13.111], [2.657, 6.24, 12.346], [5.176, 6.732, 6.219], [1.083, 5.178, 8.805], [6.45, 5.825, 8.336], [5.37, 0.556, 8.366], [7.487, 1.688, 21.458], [2.209, 5.615, 21.841], [7.469, 4.218, 23.777], [2.148, 4.368, 18.076], [5.7, 9.519, 20.371], [9.187, 5.596, 21.958], [7.47, 7.999, 25.156], [0.475, 6.752, 23.575], [3.97, 4.224, 23.787], [5.72, 5.335, 24.06], [3.968, 8.002, 25.162], [9.224, 8.077, 21.491], [5.72, 0.09, 24.069], [0.47, 4.223, 23.786], [9.219, 1.453, 25.549], [5.743, 2.85, 21.796], [2.219, 1.458, 25.556], [3.969, 2.754, 25.18], [5.72, 1.455, 25.546], [0.483, 7.0, 21.419], [7.474, 7.013, 21.395], [2.236, 2.823, 21.45], [2.22, 9.15, 25.593], [2.22, 3.902, 25.6], [7.346, 0.361, 19.944], [3.959, 0.326, 19.915], [9.216, 3.898, 25.598], [0.472, 9.477, 23.776], [3.962, 1.505, 23.593], [5.694, 8.088, 21.778], [2.218, 6.708, 25.54], [3.959, 8.352, 19.872], [7.468, 1.5, 23.591], [9.186, 2.884, 21.826], [9.255, 9.708, 18.099], [5.719, 5.573, 21.935], [7.482, 3.11, 19.879], [5.74, 4.27, 20.372], [0.274, 3.109, 19.866], [3.958, 6.753, 23.576], [9.258, 9.632, 19.987], [0.472, 8.0, 25.161], [5.722, 9.146, 25.588], [2.22, 0.096, 24.074], [7.47, 9.473, 23.77], [0.648, 8.347, 19.833], [2.246, 8.13, 21.807], [3.968, 9.477, 23.777], [2.24, 9.544, 20.396], [0.47, 2.753, 25.181], [3.979, 1.753, 21.388], [9.221, 6.703, 25.528], [0.46, 1.741, 21.428], [9.22, 5.334, 24.06], [2.219, 5.34, 24.065], [3.945, 6.922, 21.435], [5.7, 0.322, 21.938], [5.723, 3.9, 25.599], [7.315, 8.366, 19.83], [2.259, 0.348, 21.962], [5.718, 6.706, 25.527], [0.471, 1.505, 23.594], [7.47, 2.751, 25.177], [4.063, 5.568, 19.936], [9.212, 0.377, 21.851], [9.218, 9.143, 25.586], [0.322, 5.614, 19.948], [9.181, 4.293, 20.406], [9.221, 0.09, 24.07], [7.473, 5.588, 19.921], [7.468, 6.747, 23.573], [2.108, 4.361, 19.972], [7.219, 8.144, 14.96], [4.198, 3.056, 19.779], [0.738, 3.903, 14.093], [7.351, 5.183, 14.777], [3.786, 9.153, 14.307], [0.607, 0.357, 19.979], [6.804, 7.985, 10.32], [3.9, 6.064, 17.082], [7.641, 1.136, 17.144], [6.472, 1.49, 12.143], [2.803, 1.85, 17.388], [9.451, 7.119, 17.506]]}, "structure_after_r2SCAN": {"cell_angstrom": [10.5, 10.5, 31.0], "elements": "O O Si Si Si Si O Si O O O Si O O O O O O O O Si Si Si Si O O O O O O O Si O O O O O O Si O Si O O O Si Si Si Si O O Si Si Si O O O Si O O O O O O Si Si Si O O O O O O Hf O O O Hf O Hf O O Hf Hf O Hf O O O O Hf O Hf Hf O O O O O O O O O O O O O O O O Hf O O Hf Hf O Hf O O O O Hf Hf Hf O Hf Hf Hf Hf O O O O O O Hf O O O O Hf Hf O O Hf O O Cs Cs Cs O O Cs Cs Cs Cs Cs", "tags": "010000111110011101010010010000100010011011011011111011111011000100110000112111222221222122211122112221212111111212222112121212211211222112112121111111111111", "positions_angstrom": [[1.488, 1.186, 7.2], [3.608, 1.425, 10.186], [5.208, 3.607, 6.544], [2.001, 6.512, 8.765], [0.108, 1.765, 7.894], [2.524, 10.424, 6.974], [0.159, 6.095, 11.804], [10.074, 9.64, 12.182], [3.958, 3.044, 12.215], [3.053, 0.598, 12.696], [3.081, 3.886, 14.68], [10.142, 4.735, 8.194], [2.964, 9.984, 8.493], [9.097, 7.151, 10.047], [4.8, 9.655, 10.493], [9.112, 9.573, 13.502], [0.076, 7.246, 5.4], [8.259, 5.075, 11.683], [6.92, 10.474, 6.413], [6.573, 9.286, 12.558], [5.449, 0.636, 6.746], [6.545, 5.991, 6.686], [4.262, 5.942, 11.894], [3.738, 6.014, 6.409], [5.057, 3.62, 8.161], [6.768, 3.738, 10.06], [7.717, 6.801, 5.93], [5.443, 2.107, 6.067], [2.614, 6.814, 5.576], [1.752, 9.341, 6.042], [2.049, 7.288, 10.152], [5.653, 4.68, 9.224], [9.348, 0.839, 7.385], [1.266, 7.563, 7.769], [9.06, 9.526, 10.906], [9.539, 5.99, 7.374], [3.376, 6.123, 7.994], [4.826, 7.453, 11.943], [8.297, 3.912, 10.578], [9.103, 8.836, 6.515], [5.699, 8.629, 11.337], [0.162, 1.566, 9.477], [10.342, 3.314, 7.414], [8.414, 7.33, 12.68], [4.329, 3.648, 13.739], [9.23, 7.217, 6.33], [3.007, 1.816, 11.718], [7.766, 8.59, 13.524], [4.664, 5.323, 10.384], [9.182, 2.704, 11.248], [0.136, 1.909, 11.055], [4.172, 0.146, 9.372], [1.439, 7.093, 11.64], [5.574, 2.889, 14.401], [9.112, 4.427, 9.337], [0.803, 8.528, 12.165], [9.093, 6.442, 11.538], [7.96, 9.428, 8.61], [1.535, 2.602, 11.423], [0.09, 0.642, 12.046], [6.523, 4.466, 6.118], [3.907, 4.44, 5.981], [3.986, 0.092, 6.227], [8.248, 8.548, 9.918], [1.427, 7.761, 6.152], [8.323, 10.082, 7.183], [4.9, 5.144, 13.124], [2.667, 6.264, 12.313], [5.176, 6.732, 6.219], [1.083, 5.178, 8.805], [6.45, 5.825, 8.336], [5.37, 0.556, 8.366], [6.609, 2.602, 20.986], [1.332, 6.528, 21.318], [6.585, 5.139, 23.3], [1.309, 5.404, 17.55], [4.82, 10.454, 19.918], [8.301, 6.517, 21.467], [6.586, 8.92, 24.679], [-0.409, 7.674, 23.097], [3.086, 5.145, 23.309], [4.836, 6.256, 23.583], [3.084, 8.923, 24.685], [8.34, 8.976, 20.998], [4.836, 1.012, 23.592], [-0.414, 5.144, 23.309], [8.336, 2.374, 25.072], [4.861, 3.779, 21.319], [1.335, 2.379, 25.079], [3.086, 3.675, 24.703], [4.836, 2.376, 25.069], [-0.391, 7.904, 20.958], [6.58, 7.918, 20.926], [1.327, 3.751, 20.953], [1.336, 10.071, 25.116], [1.336, 4.824, 25.122], [6.479, 1.278, 19.449], [3.073, 1.251, 19.473], [8.332, 4.82, 25.121], [-0.411, 10.398, 23.299], [3.078, 2.426, 23.116], [4.793, 9.027, 21.307], [1.334, 7.629, 25.062], [3.065, 9.272, 19.368], [6.584, 2.422, 23.114], [8.307, 3.803, 21.328], [8.369, 10.492, 17.632], [4.842, 6.508, 21.445], [6.597, 4.024, 19.384], [4.855, 5.187, 19.912], [-0.617, 4.015, 19.334], [3.074, 7.674, 23.099], [8.324, 10.488, 19.53], [-0.412, 8.921, 24.684], [4.838, 10.067, 25.111], [1.336, 1.017, 23.597], [6.586, 10.394, 23.293], [-0.197, 9.244, 19.375], [1.375, 9.058, 21.356], [3.084, 10.398, 23.299], [1.347, 10.473, 19.961], [-0.414, 3.674, 24.704], [3.082, 2.686, 20.949], [8.337, 7.624, 25.051], [-0.437, 2.648, 20.941], [8.336, 6.255, 23.583], [1.335, 6.261, 23.588], [3.063, 7.856, 20.984], [4.833, 1.264, 21.452], [4.839, 4.821, 25.122], [6.406, 9.274, 19.382], [1.363, 1.295, 21.485], [4.834, 7.627, 25.05], [-0.412, 2.426, 23.116], [6.586, 3.672, 24.7], [3.195, 6.511, 19.462], [8.321, 1.289, 21.354], [8.334, 10.065, 25.109], [-0.554, 6.526, 19.467], [8.301, 5.221, 19.936], [8.337, 1.011, 23.592], [6.584, 6.5, 19.427], [6.584, 7.668, 23.095], [1.233, 5.274, 19.491], [7.165, 8.225, 14.904], [3.274, 4.003, 19.332], [0.64, 5.07, 14.731], [6.176, 5.723, 15.838], [4.592, 10.55, 14.946], [-0.288, 1.263, 19.49], [6.788, 8.022, 10.331], [2.85, 7.644, 17.038], [7.59, 2.431, 16.939], [6.531, 1.574, 12.106], [2.097, 2.619, 17.097], [9.408, 8.095, 16.919]]}, "run_times": ["melt and quench of 2 cells with the learned potential PET-MAD, 64 runs (156 atoms): 2,062 to 5,764 s each on 4 vCPUs (AMD EPYC, Intel Xeon).", "r²SCAN relaxation, 125 runs (156 atoms): 145 to 1,074 s each on 16 vCPUs (AMD EPYC, Intel Xeon).", "HSE06 single point, 4 runs (156 atoms): 440 to 993 s each on 16 vCPUs (AMD EPYC, Intel Xeon)."]}